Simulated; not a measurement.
{"formula": "MnVO4", "space_group": "Cmcm", "property": "refractive index and optical absorption", "method": {"name": "r²SCAN+U by independent particles, moved to HSE06's gap, without excitons, local fields, phonons or spin–orbit coupling", "program": "dft", "known_error": "We have no test on magnets, and in our tests on 54 other crystals with direct gaps over 1.2 eV, it missed the refractive index measured below the gap by 3% on average."}, "notes": ["HSE06 can hold up moments and open a false gap in a compound that is really a metal, as many with one d electron or a mixed valence are.", "The onsets share the error of HSE06's gap. In our tests on 44 magnetic insulators of 3d metals, HSE06 missed the measured gap, mostly an edge of absorption, by 0.7 eV on average, and was usually too wide.", "The remaining notes are on the crystal's structure and ground state.", "In our tests on oxides, the gap in r²SCAN with a U missed measured ones by 0.5 eV on average, and was about as often too wide as too narrow.", "r²SCAN+U can choose the wrong magnetic order, or give one to a crystal that really has none."], "caution": "Some of these results are doubtful; see the notes after them.", "values": {"refractive_index_at_long_wavelengths": 2.24, "electronic_permittivity": 5.01, "refractive_index_at_589_nm": 2.34, "refractive_index_at_589_nm_by_polarisation": {"along a": 2.32, "along b": 2.44, "along c": 2.25}, "birefringence_at_long_wavelengths": 0.149, "birefringence_at_589_nm": 0.195, "abbe_number": null, "onset_of_direct_absorption_at_1_per_μm_eV": 2.74, "onset_above_band_gap_eV": 1.07, "onset_of_direct_absorption_at_10_per_μm_eV": 3.65, "direct_absorption_at_589_nm_per_μm": 0.26, "efficiency_of_an_ideal_solar_cell_0.5_μm_thick_by_direct_absorption_percent": 9.6}, "structure": {"cell": {"a": 5.591, "b": 8.122, "c": 6.339}, "sites": [["Mn", "4a", 0, 0, 0], ["V", "4c", 0, 0.3521, 0.25], ["O", "8f", 0, 0.2286, 0.0365], ["O", "8g", 0.2425, 0.9739, 0.25]], "relaxed_in": "r²SCAN+U (U = 1.7 eV on Mn and 1 eV on V)", "starting_structure": "a calculated one from the Materials Project"}, "ground_state": {"method": "r²SCAN+U", "program": "dft", "energy_above_hull_meV_per_atom": 19, "magnetic_order": "antiferromagnetic"}, "notes_on_the_results": {"notes": ["Every transition is moved up by 1.27 eV, which makes the least direct gap 1.72 eV, as in HSE06. The band gap in HSE06 is 1.67 eV, and without phonons nothing is absorbed between the two.", "The transition across r²SCAN+U's least direct gap is forbidden or nearly so: its Kane energy 2|p|²/m is under 0.01 eV. No transition at that point up to 3.0 eV higher has a mean Kane energy of 1 eV.", "Direct absorption that is under 1 per μm, but can still matter in a thick piece, begins at the least direct gap of 1.72 eV.", "Some polarisation reaches 1 per μm at 1.85 eV, and each has done so by 2.67 eV. But they don't all reach it at once until 3.44 eV. By axis, it is first reached at 2.58 eV along a, 2.67 eV along b and 1.85 eV along c.", "Up to 9 eV, the mean ε₂, smoothed by 0.1 eV, has peaks of 3.2 at 4.2 eV and 7.2 at 6.3 eV.", "Light of 589 nm lies above the direct gap, so the index there is the real part of a complex one, which we haven't tested and which can change fast with the wavelength. The mean index rises by 0.0868 from 656 to 486 nm, for an Abbe number of 15.4, which doesn't count, since the crystal absorbs at or near those wavelengths.", "Sunlight (AM1.5G) offers 23.3 mA/cm² above the band gap of 1.67 eV, of which a film 500 nm thick on a mirror, with no reflection at its front, absorbs 7.8 by direct transitions. With only the radiative loss of a perfect absorber with that gap, a film's efficiency would be 9.6%. That is as uncertain as the absorption near the edge.", "The shift exceeds the gap that it corrects, so the strength of the absorption near the edge is uncertain. Where that absorption is strong, the index is uncertain too, even at long wavelengths. In a magnet one shift for all transitions is crude, and those within an ion's own shell, which colour many such crystals, are missing.", "The remaining notes are on the crystal's structure and ground state.", "Another structure of this formula, one from the Materials Project in space group Imma, lies 13 meV per atom below the crystal."]}, "run_times": {"this_property": ["HSE06 single point with band energies (24 atoms, 36 k-points, bands at 2 k-points, spin-polarised): 40 s on 16 vCPUs (AMD EPYC).", "r²SCAN+U single point with independent-particle optics (24 atoms, 144 k-points, 72-point k-mesh for the optics, 210 bands, k·p interpolation between the k-points, spin-polarised): 79 s on 16 vCPUs (AMD EPYC).", "r²SCAN+U single point with independent-particle optics (24 atoms, 144 k-points, 1 k-point for the optics, 68 empty bands, spin-polarised): 51 s on 16 vCPUs (AMD EPYC).", "Together these used 45 vCPU-minutes."]}}